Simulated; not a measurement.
{"formula": "Zn3ScGaO6", "space_group": "R3m", "property": "Pockels effect", "method": {"name": "r²SCAN perturbation theory for χ⁽²⁾, the Raman tensors, the Born charges and the vibrations at Γ, in a clamped cell at 0 K and at low optical frequency", "program": "The DFT code, with our own scripts for combining those by Veithen, Gonze and Ghosez's formula", "known_error": "In our tests on ten bulk crystals with gaps over 1.5 eV in r²SCAN, a main entry was typically 16% from the measured one and 0.6 to 1.3 times it, but three or four times off against films of AlN and GaN, and other entries were rougher."}, "notes": ["r is in Voigt's notation, with x along a and z along c. Symmetry gives the entries that aren't listed, and all change sign in the inverted crystal.", "Each largest value is over all polarisations of the light and directions of the field. The field's sense, which isn't given, is the one that makes r positive, and its parts' signs follow that.", "A field E changes the refractive index n by −n³rE/2.", "r²SCAN can make the gap of an oxide of Zn far too narrow and the electrons' response too large, as in our tests it made ZnO's d₃₃ three times what Zu et al. (arXiv:2304.14532) measured.", "The remaining notes are on the crystal's structure and ground state.", "The gap of an oxide of Zn, Cd, In or tetravalent Sn in r²SCAN is often half the real one."], "structure": {"cell": {"a": 3.256, "c": 41.267}, "sites": [["Zn", "3a", 0, 0, 0], ["Zn", "3a", 0, 0, 0.1263], ["Zn", "3a", 0, 0, 0.5225], ["Sc", "3a", 0, 0, 0.2613], ["Ga", "3a", 0, 0, 0.3965], ["O", "3a", 0, 0, 0.0633], ["O", "3a", 0, 0, 0.174], ["O", "3a", 0, 0, 0.3487], ["O", "3a", 0, 0, 0.4445], ["O", "3a", 0, 0, 0.57], ["O", "3a", 0, 0, 0.9527]], "relaxed_in": "r²SCAN", "starting_structure": "a calculated one, made by putting other elements into a structure from the Materials Project or the Crystallography Open Database and relaxing it with the learned potential PET-OMat"}, "values": {"largest_r_pm_per_V": 0.68, "largest_n3r_pm_per_V": 5.52, "largest_n3r_over_the_permittivity_along_the_field_pm_per_V": 0.45, "of_the_largest_r": {"light_polarised": "at θ = 55° from z and φ = −30° from x", "field": "at θ = 56° from z and φ = −30° from x", "electrons_part_pm_per_V": 0.54, "ions_part_pm_per_V": 0.14, "clamped_permittivity_along_the_field": 12.2, "vibrations_that_give_most": [{"frequency_cm-1": 400, "part_pm_per_V": 0.09, "kinetic_energy": "85% on O and 15% on Zn"}, {"frequency_cm-1": 61, "part_pm_per_V": 0.05, "kinetic_energy": "47% on Zn, 23% on O, 17% on Sc and 13% on Ga"}]}, "r_pm_per_V": {"r51": -0.46, "r13": -0.45, "r33": -0.22, "r22": -0.2}, "electrons_parts_pm_per_V": {"r51": -0.44, "r13": -0.43, "r33": -0.14, "r22": -0.01}, "ions_parts_pm_per_V": {"r51": -0.02, "r13": -0.02, "r33": -0.09, "r22": -0.19}, "refractive_indices_for_light_polarised": {"across c": 2.019, "along c": 1.998}}, "ground_state": {"method": "r²SCAN", "program": "dft", "energy_above_hull_meV_per_atom": 24, "magnetic_order": "none"}, "notes_on_the_results": {"notes": ["The electrons' response keeps r²SCAN's own gap, which is about 2.1 eV on its k-mesh, though a mesh can miss the band edges. The cell is clamped, as above its acoustic resonances, so the part that a piezoelectric strain adds is left out.", "The product n³r is largest for about the same light and field as r.", "The ratio of n³r to the clamped permittivity along the field is largest for about the same light and field as r."]}, "run_times": {"this_property": ["r²SCAN DFPT Raman tensors and χ⁽²⁾ with their ground state (11 atoms, 100 k-points, 200-point k-mesh for the density and further k-points of its own for the field's response): 4.3 min on 16 vCPUs (Intel Xeon).", "r²SCAN DFPT Γ-point phonons, permittivity and Born charges with their ground state (11 atoms, 128 k-points, further k-points of its own for the field's response): 31 s on 16 vCPUs (AMD EPYC).", "Together these used 78 vCPU-minutes."]}}